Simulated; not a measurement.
{"formula": "NbCu2", "space_group": "P6/mmm", "property": "electric field gradients and quadrupole couplings", "method": {"name": "r²SCAN", "program": "dft", "known_error": "In our tests on 74 crystals, 83 quadrupole couplings of various elements lay typically 10% from the measured ones, and within 25% four times in five, though small ones can be far off."}, "notes": ["The gradients are for atoms at rest. Vzz is the tensor's principal value of largest size. A coupling is the size of eQVzz/h, for the isotope's tabulated quadrupole moment Q (Stone, IAEA, INDC(NDS)-0833, 2021)."], "caution": "Some of these results are doubtful; see the notes after them.", "structure": {"cell": {"a": 4.261, "c": 2.576}, "sites": [["Nb", "1a", 0, 0, 0], ["Cu", "2d", "1/3", "2/3", 0.5]], "relaxed_in": "r²SCAN", "starting_structure": "a calculated one, made by putting other elements into a structure from the Materials Project or the Crystallography Open Database and relaxing it with the learned potential PET-OMat"}, "values": {"sites": {"Nb": {"Vzz_1e21_V_per_m2": 5.51, "asymmetry": 0.0, "isotope": "93Nb", "quadrupole_coupling_size_MHz": 42.6, "highest_NQR_line_MHz": 7.1}, "Cu": {"Vzz_1e21_V_per_m2": 2.39, "asymmetry": 0.0, "Vzz_axis": "along c (towards a neighbouring Cu)", "isotope": "63Cu", "quadrupole_coupling_size_MHz": 12.7, "highest_NQR_line_MHz": 6.35}}}, "ground_state": {"method": "r²SCAN", "program": "dft", "energy_above_hull_meV_per_atom": 0, "magnetic_order": "none"}, "notes_on_the_results": {"notes": ["By Löwdin's projections, Cu's d orbitals hold 9.67 electrons, and dxy + dx²−y² − (dxz + dyz)/2 − dz² is −0.03, with z along the axis of Vzz. These counts move charge from anions to cations, so they compare only between sites with like neighbours, and to about 0.03 electron. A positive imbalance makes Vzz more positive, but uneven p orbitals, which aren't counted, often outweigh it.", "At Nb, a coarser mesh of k-points may change the gradient by up to a quarter, or by 0.04 × 10²¹ V/m² where it is small."]}, "run_times": {"this_property": ["r²SCAN single point with electric field gradients (3 atoms, 29,068 k-points): 10 s on 16 vCPUs (AMD EPYC).", "r²SCAN single point with electric field gradients (3 atoms, 11,552 k-points): 13 s on 4 vCPUs (AMD EPYC).", "r²SCAN single point (3 atoms, 6,656 k-points): 12 s on 4 vCPUs (AMD EPYC).", "Together these used 4.3 vCPU-minutes."]}}